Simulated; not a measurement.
{"formula": "Ca8NiZn2", "space_group": "C2/m", "property": "plasma frequency and Fermi velocity", "method": {"name": "r²SCAN", "program": "The DFT code and BoltzTraP2 26.3.1", "known_error": "In our tests on 28 metals, its plasma frequencies missed the measured ones by 13% in the median and were mostly too high, most of all in the magnets Fe and FeSn, at 1.7 and 2.6 times the measured."}, "notes": ["BoltzTraP2 interpolated the bands from 3542 irreducible k-points. The sums over the Fermi surface are at 300 K, without spin–orbit coupling. The plasma frequency is Drude's, unscreened. All electrons are taken to have one mean free path λ, which isn't calculated. Correlations that make electrons heavier are left out.", "These are the figures of the magnetic order that is given, and can change much with that order.", "The remaining notes are on the crystal's structure and ground state.", "r²SCAN can give a metal moments that are too large, or that the real one lacks, and can choose the wrong order."], "caution": "The crystal's structure or ground state is in some doubt; see the notes after the results.", "structure": {"cell": {"a": 22.37, "b": 4.211, "c": 7.837, "beta": 91.87}, "sites": [["Ca", "4i", 0.1031, 0, 0.5225], ["Ca", "4i", 0.1239, 0, 0.0186], ["Ca", "4i", 0.2651, 0, 0.2952], ["Ca", "4i", 0.4936, 0, 0.7705], ["Ni", "2a", 0, 0, 0], ["Zn", "4i", 0.3375, 0, 0.6941]], "relaxed_in": "r²SCAN", "starting_structure": "a calculated one from the Alexandria database"}, "values": {"plasma_frequency_eV": 2.78, "rms_fermi_velocity_1e5_m_per_s": 3.68, "resistivity_times_mean_free_path_1e-16_ohm_m2": 25.6, "lowest_plasma_frequency_eV": 2.48, "highest_plasma_frequency_eV": 3.02, "resistivity_times_mean_free_path_along_best_axis_1e-16_ohm_m2": 23.2, "resistivity_times_mean_free_path_along_worst_axis_1e-16_ohm_m2": 32.2, "spin_polarisation_of_current_percent": -4}, "ground_state": {"method": "r²SCAN", "program": "dft", "energy_above_hull_meV_per_atom": 63, "magnetic_order": "ferromagnetic", "kind_of_order_is_decided_in_this_method": false}, "notes_on_the_results": {"notes": ["The plasma frequency is 3.02 eV along b, 2.83 along c and 2.48 normal to the bc plane, with a root mean square of 2.78.", "The resistivity times λ is 23.2 × 10⁻¹⁶ Ω m² along b, 23.4 normal to the ab plane and 32.2 along a, with a harmonic mean of 25.6.", "The mean plasma frequency is 1.93 eV for the majority spin and 2.01 eV for the minority spin, which add in squares. In these sums the two spins have 0.36 and 0.37 states per eV and atom, with root-mean-square velocities of 3.63 and 3.72 × 10⁵ m/s. With one relaxation time, the current's spin polarisation is 4%, in favour of the minority spin.", "The remaining notes are on the crystal's structure and ground state.", "The magnetic order is undecided, since no order with opposed spins was tried."]}, "run_times": {"this_property": ["r²SCAN single point with band energies, 13 runs (11 atoms, 288 k-points, spin-polarised): from 83 s (bands at 64 k-points) to 2.7 min (bands at 320 k-points) on 16 vCPUs (AMD EPYC), summing to 26 min.", "BoltzTraP2, band interpolation and Boltzmann transport, 4 runs (11 atoms): from 4 s (16 bands, 64 irreducible k-points) to 9 s (19 bands, 1,278 irreducible k-points) on 4 vCPUs (AMD EPYC), summing to 22 s.", "BoltzTraP2, band interpolation and Boltzmann transport (11 atoms, 19 bands, 3,542 irreducible k-points): 37 s on 32 vCPUs (AMD EPYC).", "Together these used 7.2 vCPU-hours."]}}